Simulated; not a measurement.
{"formula": "C7H6CdN4S2", "space_group": "P2_1/c", "property": "electric field gradients and quadrupole couplings", "method": {"name": "r²SCAN+rVV10", "program": "dft", "known_error": "In our tests on 74 crystals, 83 quadrupole couplings of various elements lay typically 10% from the measured ones, and within 25% four times in five, though small ones can be far off."}, "notes": ["The gradients are for atoms at rest. Vzz is the tensor's principal value of largest size. A coupling is the size of eQVzz/h, for the isotope's tabulated quadrupole moment Q (Stone, IAEA, INDC(NDS)-0833, 2021). A site's number counts its element's sites in the structure's order.", "Our tests had no ²H, and no ¹⁴N in a molecule. Where water or a CH₃, NH₃ or NH₄ group turns, a measured coupling is an average, and can be far smaller.", "The remaining notes are on the crystal's structure and ground state.", "The gap in r²SCAN+rVV10 is typically 20 to 30% too narrow, by our tests."], "caution": "Some of these results are doubtful; see the notes after them.", "values": {"sites": {"Cd": {"Vzz_1e21_V_per_m2": -4.82, "asymmetry": 0.9}, "C1": {"Vzz_1e21_V_per_m2": 2.82, "asymmetry": 0.82}, "C2": {"Vzz_1e21_V_per_m2": 3.35, "asymmetry": 0.81}, "C3": {"Vzz_1e21_V_per_m2": -3.25, "asymmetry": 0.0}, "C4": {"Vzz_1e21_V_per_m2": 2.85, "asymmetry": 0.74}, "C5": {"Vzz_1e21_V_per_m2": 3.25, "asymmetry": 0.66}, "C6": {"Vzz_1e21_V_per_m2": -3.27, "asymmetry": 0.04}, "C7": {"Vzz_1e21_V_per_m2": 1.16, "asymmetry": 0.27}, "N1": {"Vzz_1e21_V_per_m2": -3.5, "asymmetry": 0.36, "Vzz_axis": "towards a neighbouring C", "isotope": "14N", "quadrupole_coupling_size_MHz": 1.73, "highest_NQR_line_MHz": 1.45}, "N2": {"Vzz_1e21_V_per_m2": -7.87, "asymmetry": 0.37, "Vzz_axis": "at 58° to its shortest bond (to C)", "isotope": "14N", "quadrupole_coupling_size_MHz": 3.89, "highest_NQR_line_MHz": 3.27}, "N3": {"Vzz_1e21_V_per_m2": -8.54, "asymmetry": 0.48, "Vzz_axis": "at 59° to its shortest bond (to C)", "isotope": "14N", "quadrupole_coupling_size_MHz": 4.22, "highest_NQR_line_MHz": 3.67}, "N4": {"Vzz_1e21_V_per_m2": -3.17, "asymmetry": 0.32, "Vzz_axis": "towards a neighbouring C", "isotope": "14N", "quadrupole_coupling_size_MHz": 1.57, "highest_NQR_line_MHz": 1.3}, "H1": {"Vzz_1e21_V_per_m2": 2.79, "asymmetry": 0.08, "isotope": "2H", "quadrupole_coupling_size_MHz": 0.193, "highest_NQR_line_MHz": 0.149}, "H2": {"Vzz_1e21_V_per_m2": 2.74, "asymmetry": 0.08, "isotope": "2H", "quadrupole_coupling_size_MHz": 0.189, "highest_NQR_line_MHz": 0.146}, "H3": {"Vzz_1e21_V_per_m2": 2.76, "asymmetry": 0.04, "isotope": "2H", "quadrupole_coupling_size_MHz": 0.191, "highest_NQR_line_MHz": 0.145}, "H4": {"Vzz_1e21_V_per_m2": 2.76, "asymmetry": 0.08, "isotope": "2H", "quadrupole_coupling_size_MHz": 0.19, "highest_NQR_line_MHz": 0.147}, "H5": {"Vzz_1e21_V_per_m2": 2.72, "asymmetry": 0.03, "isotope": "2H", "quadrupole_coupling_size_MHz": 0.188, "highest_NQR_line_MHz": 0.142}, "H6": {"Vzz_1e21_V_per_m2": 2.78, "asymmetry": 0.05, "isotope": "2H", "quadrupole_coupling_size_MHz": 0.192, "highest_NQR_line_MHz": 0.146}, "S1": {"Vzz_1e21_V_per_m2": 21.1, "asymmetry": 0.25, "isotope": "33S", "quadrupole_coupling_size_MHz": 35.4, "highest_NQR_line_MHz": 17.9}, "S2": {"Vzz_1e21_V_per_m2": 20.9, "asymmetry": 0.31, "isotope": "33S", "quadrupole_coupling_size_MHz": 35.0, "highest_NQR_line_MHz": 17.8}}}, "structure": {"cell": {"a": 8.218, "b": 9.474, "c": 14.899, "beta": 119.24}, "sites": [["Cd", "4e", 0.2308, 0.2175, 0.3772], ["C", "4e", 0.1059, 0.2075, 0.5527], ["C", "4e", 0.1056, 0.2288, 0.6443], ["C", "4e", 0.1754, 0.5572, 0.2901], ["C", "4e", 0.334, 0.1261, 0.0996], ["C", "4e", 0.3348, 0.1025, 0.1927], ["C", "4e", 0.3241, 0.614, 0.9784], ["C", "4e", 0.4622, 0.5028, 0.7685], ["N", "4e", 0.2008, 0.0452, 0.8394], ["N", "4e", 0.2206, 0.1787, 0.2143], ["N", "4e", 0.2225, 0.2207, 0.0314], ["N", "4e", 0.2624, 0.5061, 0.9374], ["H", "4e", 0.0126, 0.1326, 0.4959], ["H", "4e", 0.0125, 0.1702, 0.6626], ["H", "4e", 0.406, 0.5411, 0.8168], ["H", "4e", 0.4275, 0.0682, 0.0809], ["H", "4e", 0.4022, 0.5461, 0.1821], ["H", "4e", 0.4838, 0.5919, 0.7291], ["S", "4e", 0.1484, 0.7009, 0.2238], ["S", "4e", 0.3994, 0.7331, 0.5331]], "relaxed_in": "r²SCAN+rVV10", "starting_structure": "a measured one from the Crystallography Open Database"}, "ground_state": {"method": "r²SCAN+rVV10", "program": "dft", "energy_above_hull_meV_per_atom": 240, "magnetic_order": "none"}, "notes_on_the_results": {"notes": ["By Löwdin's projections, N1's p orbital along the axis of Vzz holds 1.47 electrons, and the two across it 1.25 each on average; N2's p orbital along the axis of Vzz holds 1.60 electrons, and the two across it 1.17 each on average; N3's p orbital along the axis of Vzz holds 1.61 electrons, and the two across it 1.15 each on average. These counts move charge from anions to cations, so they compare only between sites with like neighbours, and to about 0.03 electron. In our tests such counts followed large changes of a gradient, but not always those of about 10%.", "Where the asymmetry is near 1, Vzz's sign and axis say little."]}, "run_times": {"this_property": ["r²SCAN+rVV10 single point with electric field gradients (80 atoms, 40 k-points): 42 s on 16 vCPUs (AMD EPYC).", "r²SCAN+rVV10 single point (80 atoms, 40 k-points): 60 s on 16 vCPUs (AMD EPYC).", "Together these used 27 vCPU-minutes."]}}